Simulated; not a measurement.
{"material": "amorphous SiO₂/largely crystalline HfO₂ with an oxide layer of 75% Pr and 25% Zr", "family": "dipole layers between amorphous silica and largely crystalline hafnia", "design": {"dopant": "Zr", "codopant": "Pr", "share": 75}, "added_cations_1e14_per_cm2": {"Pr": 5.44, "Zr": 1.81}, "method": "Learned potentials made this structure. NEP89 quenched the two films, and PET-MAD relaxed them, and then, with every mass set to 25 u, melted the middle of the stack at 5000 K, held it at 3200 K for 4.5 ps, cooled it to 1400 K in 9 ps and then to 100 K, and relaxed it. r²SCAN in our DFT code at 500 eV (PAW, Γ point, dipole correction) then relaxed it for up to 12 steps, towards 0.12 eV/Å. Atoms tagged 0 stayed where the potentials put them, and those tagged 2 moved as one body. The undoped stacks' and crystalline oxides' values were calculated beforehand in our DFT code, with the same PAW files. A threshold shift is the vacuum step of a blank, which is the same stack with a layer of HfO₂, less this stack's. The learned potential is poor for open 4f shells, so it melted La in place of Pr, and only the DFT relaxation tells the two apart. There Pr is trivalent, with its 4f electrons held in the core, so their levels are left out of the gap.", "check_against_measurements": "This method missed its check: for six elements, differences between mean shifts were 0.32 V off, where 0.25 was allowed and predicting no change gives 0.44. That supports a large change's direction, and not its size. The other quantities are unchecked. No measured shift was compared for Pr. No measured shift was compared for Zr.", "limits": "There is no silicon channel, gate metal or fixed charge, and the layer was put at the interface by hand. The potentials have no explicit long-range electrostatics. PET-MAD's energies favour large dipoles more than r²SCAN's do, so it probably exaggerates differences between layers. The slab's free faces can set its gap. The melt's height is fixed by an assumed volume for each oxide, which the added thickness mostly repeats.", "note": "This is one small glass. Its step scatters from glass to glass by 0.6 to 1.2 V, depending on the layer, so only the mean of many is a prediction. A state's shares are as our DFT code divides it among the atoms, and another division would give other shares.", "caution": "Some of these results are doubtful; see the notes after them.", "zero_of_the_shifts": "The blank only adds HfO₂ to HfO₂, which should shift nothing, yet its vacuum step lies 0.26 ± 0.05 V from that of the stack with no layer, for an unknown cause. So the zero of these shifts is unsure by about that much, and those from the blank were mostly more negative than the measured ones.", "threshold_shift_of_all_cells_V": {"mean": -0.411, "standard_error": 0.062, "cells": 128, "mean_from_the_stack_with_no_layer": -0.146}, "r2SCAN": {"vacuum_step_hafnia_less_silica_eV": -1.091, "slab_gap_eV": 4.393, "highest_filled_state_shares": {"O": 0.95, "Si": 0.0, "Hf": 0.04, "Pr": 0.01, "Zr": 0.0}, "lowest_empty_state_shares": {"O": 0.35, "Si": 0.01, "Hf": 0.2, "Pr": 0.01, "Zr": 0.42}, "threshold_shift_V": -0.176, "largest_force_left_eV_per_angstrom": 0.107, "dopants": {"Pr": {"effective_coordination_number": 5.99, "oxygen_bond_angstrom": 2.447, "share_of_its_oxygens_on_Si": 0.52, "share_of_its_oxygens_on_Hf": 0.45}, "Zr": {"effective_coordination_number": 5.17, "oxygen_bond_angstrom": 2.073, "share_of_its_oxygens_on_Si": 0.6, "share_of_its_oxygens_on_Hf": 0.2}}, "Si_O_Si_bridges": 41, "oxygens_on_one_Si": 15, "O_O_bonds": 0}, "structure_from_the_learned_potentials": {"cell_angstrom": [10.5, 10.5, 29.0], "elements": "O O Si O O O O O O Si Si O Si Si Si O O O Si O O O Si O O O Si Si O O Si O O O Si O Si O O Si O O O O O Si O Si O Si Si O O Si Si Si O O O O O Si O O O O Si Si O O O O Hf O O Hf Hf O O Hf O O O Hf O O O O O O O O O Hf O O O Hf Hf O O Hf O Hf O O Hf O Hf O Hf O O O Hf O Hf Hf O O O O O Hf Hf O Hf Hf Hf Hf O O O O O O Hf O O O O Hf O O Pr O O Pr O Pr O O O O O O O Pr O O Pr Zr O Zr Pr", "tags": "011110111000001011111011111000010110111000100010011000110110111011010101211221211111222112112222112221111222212121111222221121121111112211222222111111111111111111111", "positions_angstrom": [[4.499, 5.243, 7.923], [1.259, 3.997, 11.649], [2.91, 1.444, 12.872], [8.222, 3.828, 10.914], [2.971, 8.245, 11.755], [5.368, 9.921, 7.752], [8.57, 5.79, 15.61], [9.834, 10.364, 10.162], [10.084, 5.722, 10.632], [0.792, 3.009, 8.573], [7.914, 2.068, 6.299], [8.447, 5.785, 8.432], [2.76, 0.124, 5.558], [0.438, 2.083, 5.788], [8.804, 6.392, 9.905], [2.792, 8.955, 5.145], [7.83, 8.316, 18.354], [9.105, 7.964, 9.83], [9.077, 9.006, 19.198], [7.506, 6.28, 10.949], [9.45, 8.986, 12.421], [0.823, 3.657, 5.404], [3.394, 9.683, 11.078], [5.821, 1.014, 9.751], [7.324, 9.458, 10.99], [7.918, 1.404, 10.837], [2.565, 3.564, 10.825], [3.788, 9.513, 7.946], [1.086, 4.467, 7.854], [6.609, 2.054, 5.294], [2.963, 7.455, 5.976], [4.937, 6.906, 10.147], [4.731, 3.863, 5.668], [4.128, 0.834, 13.8], [4.625, 5.469, 9.544], [4.02, 1.155, 5.14], [0.232, 5.173, 12.015], [1.098, 6.362, 12.72], [2.42, 0.263, 11.832], [8.201, 5.135, 6.975], [9.337, 1.757, 5.546], [6.716, 5.608, 6.406], [9.964, 1.691, 12.126], [8.079, 3.522, 7.003], [2.84, 0.066, 7.178], [6.01, 0.874, 8.168], [5.797, 4.43, 10.078], [5.057, 2.26, 5.826], [9.622, 5.495, 6.205], [9.529, 1.398, 10.546], [5.723, 0.44, 13.965], [3.342, 8.028, 7.453], [1.396, 0.926, 5.098], [5.08, 5.308, 6.393], [2.224, 7.506, 13.077], [6.945, 4.739, 11.145], [7.493, 1.018, 7.489], [2.084, 2.724, 9.527], [3.402, 2.655, 11.903], [1.676, 6.366, 5.993], [3.308, 4.881, 10.308], [6.502, 0.39, 11.102], [10.035, 2.537, 9.514], [4.261, 6.503, 5.595], [3.304, 9.653, 9.495], [9.719, 4.476, 13.104], [0.707, 5.04, 6.342], [8.97, 9.168, 10.907], [0.707, 1.94, 7.37], [9.314, 2.9, 16.76], [5.08, 1.998, 7.439], [6.487, 1.166, 12.652], [9.064, 4.789, 22.363], [5.607, 10.36, 20.209], [1.897, 9.897, 16.551], [3.813, 2.202, 23.468], [7.313, 2.203, 23.47], [3.914, 2.68, 18.132], [5.562, 6.152, 23.843], [1.864, 8.927, 18.288], [10.382, 9.798, 18.607], [4.053, 0.057, 18.142], [7.047, 0.227, 17.923], [7.8, 1.498, 16.324], [0.309, 8.926, 22.087], [9.065, 3.347, 23.892], [3.812, 8.925, 22.084], [5.574, 5.143, 20.203], [5.748, 8.235, 16.606], [3.816, 6.203, 21.885], [2.143, 2.42, 20.11], [2.042, 7.61, 20.098], [7.307, 8.924, 22.085], [9.057, 10.038, 22.37], [7.31, 6.205, 21.885], [9.058, 0.903, 23.842], [3.825, 5.273, 18.227], [0.462, 6.334, 19.683], [5.56, 10.041, 22.373], [7.317, 3.675, 22.076], [2.062, 3.344, 23.886], [0.562, 1.193, 19.648], [5.568, 2.449, 19.999], [5.529, 4.0, 18.473], [9.064, 5.105, 20.234], [0.313, 6.206, 21.883], [5.565, 4.791, 22.361], [5.561, 0.906, 23.849], [0.309, 7.448, 23.473], [9.33, 7.638, 20.076], [3.811, 7.449, 23.473], [3.695, 7.937, 18.14], [9.057, 8.593, 23.897], [6.136, 9.391, 13.958], [8.887, 3.845, 18.54], [8.794, 0.021, 15.467], [7.398, 6.572, 19.82], [0.311, 2.202, 23.467], [2.06, 6.149, 23.839], [3.815, 3.673, 22.075], [2.061, 0.903, 23.84], [0.309, 0.954, 21.884], [4.961, 9.952, 11.506], [7.198, 1.234, 19.72], [7.307, 7.449, 23.474], [6.238, 6.649, 14.418], [2.147, 3.782, 18.392], [2.06, 10.036, 22.368], [5.546, 9.177, 18.364], [3.777, 6.595, 19.795], [6.627, 4.432, 12.73], [9.162, 2.194, 19.68], [2.103, 5.071, 20.134], [3.526, 6.838, 13.783], [3.818, 0.954, 21.886], [2.06, 8.592, 23.896], [3.869, 1.273, 19.775], [2.12, 4.004, 16.345], [7.308, 0.955, 21.886], [0.313, 3.674, 22.073], [5.558, 8.596, 23.902], [2.064, 4.788, 22.361], [9.061, 6.151, 23.841], [5.563, 3.349, 23.888], [7.688, 8.233, 15.58], [1.191, 1.928, 17.904], [7.14, 2.71, 18.068], [2.994, 1.284, 16.253], [1.517, 8.604, 13.979], [5.519, 7.621, 12.279], [7.924, 2.916, 14.614], [0.23, 4.701, 18.257], [0.722, 7.327, 17.932], [5.633, 4.576, 16.313], [5.643, 7.645, 19.757], [7.347, 5.254, 18.333], [8.628, 10.168, 20.248], [4.175, 6.552, 16.067], [1.79, 1.694, 14.003], [2.095, 10.327, 20.033], [0.168, 10.336, 13.887], [8.281, 2.792, 12.616], [6.03, 1.151, 15.386], [7.0, 4.865, 14.881], [0.066, 4.39, 15.518]]}, "structure_after_r2SCAN": {"cell_angstrom": [10.5, 10.5, 29.0], "elements": "O O Si O O O O O O Si Si O Si Si Si O O O Si O O O Si O O O Si Si O O Si O O O Si O Si O O Si O O O O O Si O Si O Si Si O O Si Si Si O O O O O Si O O O O Si Si O O O O Hf O O Hf Hf O O Hf O O O Hf O O O O O O O O O Hf O O O Hf Hf O O Hf O Hf O O Hf O Hf O Hf O O O Hf O Hf Hf O O O O O Hf Hf O Hf Hf Hf Hf O O O O O O Hf O O O O Hf O O Pr O O Pr O Pr O O O O O O O Pr O O Pr Zr O Zr Pr", "tags": "011110111000001011111011111000010110111000100010011000110110111011010101211221211111222112112222112221111222212121111222221121121111112211222222111111111111111111111", "positions_angstrom": [[4.499, 5.243, 7.923], [1.305, 3.962, 11.538], [3.069, 1.629, 12.7], [8.174, 3.846, 10.753], [2.964, 8.329, 11.652], [5.368, 9.921, 7.752], [8.947, 6.282, 15.26], [10.045, 10.288, 10.336], [10.151, 5.71, 10.526], [0.792, 3.009, 8.573], [7.914, 2.068, 6.299], [8.447, 5.785, 8.432], [2.76, 0.124, 5.558], [0.438, 2.083, 5.788], [8.854, 6.426, 9.872], [2.792, 8.955, 5.145], [8.25, 8.801, 17.867], [9.214, 7.986, 9.931], [9.443, 9.532, 18.741], [7.543, 6.338, 10.89], [9.439, 9.002, 12.617], [0.823, 3.657, 5.404], [3.446, 9.758, 11.035], [5.896, 1.08, 9.738], [7.417, 9.479, 11.006], [8.073, 1.357, 10.736], [2.634, 3.657, 10.684], [3.788, 9.513, 7.946], [1.086, 4.467, 7.854], [6.609, 2.054, 5.294], [2.963, 7.455, 5.976], [4.957, 7.055, 9.977], [4.731, 3.863, 5.668], [4.275, 1.054, 13.658], [4.606, 5.592, 9.501], [4.02, 1.155, 5.14], [0.318, 5.173, 11.89], [1.25, 6.291, 12.653], [2.511, 0.366, 11.811], [8.201, 5.135, 6.975], [9.337, 1.757, 5.546], [6.716, 5.608, 6.406], [10.05, 1.727, 12.156], [8.079, 3.522, 7.003], [2.84, 0.066, 7.178], [6.01, 0.874, 8.168], [5.732, 4.539, 10.077], [5.057, 2.26, 5.826], [9.622, 5.495, 6.205], [9.691, 1.331, 10.596], [5.855, 0.606, 13.84], [3.342, 8.028, 7.453], [1.396, 0.926, 5.098], [5.08, 5.308, 6.393], [2.366, 7.493, 12.965], [6.946, 4.805, 11.063], [7.493, 1.018, 7.489], [2.17, 2.767, 9.422], [3.581, 2.783, 11.695], [1.676, 6.366, 5.993], [3.248, 5.06, 10.234], [6.624, 0.438, 11.041], [10.123, 2.49, 9.561], [4.261, 6.503, 5.595], [3.284, 9.732, 9.465], [9.757, 4.566, 12.976], [0.707, 5.04, 6.342], [9.077, 9.154, 11.062], [0.707, 1.94, 7.37], [9.594, 3.454, 16.234], [5.08, 1.998, 7.439], [6.581, 1.31, 12.507], [9.416, 5.355, 21.891], [5.907, 10.89, 19.75], [2.06, 10.444, 16.018], [4.165, 2.768, 22.996], [7.665, 2.769, 22.998], [4.263, 3.162, 17.726], [5.914, 6.717, 23.372], [2.226, 9.486, 17.791], [10.749, 10.347, 18.184], [4.272, 0.498, 17.678], [7.343, 0.688, 17.574], [8.087, 1.868, 15.993], [0.661, 9.491, 21.615], [9.417, 3.913, 23.42], [4.164, 9.491, 21.612], [5.953, 5.698, 19.757], [6.154, 8.555, 16.273], [4.169, 6.769, 21.413], [2.477, 2.961, 19.668], [2.384, 8.172, 19.625], [7.659, 9.49, 21.614], [9.409, 10.603, 21.898], [7.663, 6.771, 21.413], [9.41, 1.469, 23.371], [4.194, 5.747, 17.837], [0.802, 6.9, 19.207], [5.912, 10.607, 21.901], [7.669, 4.24, 21.605], [2.414, 3.91, 23.414], [0.892, 1.727, 19.208], [5.903, 2.969, 19.59], [5.891, 4.474, 18.091], [9.428, 5.652, 19.74], [0.665, 6.771, 21.412], [5.917, 5.357, 21.89], [5.913, 1.472, 23.377], [0.661, 8.014, 23.001], [9.695, 8.193, 19.658], [4.163, 8.015, 23.001], [3.99, 8.402, 17.625], [9.409, 9.159, 23.426], [6.239, 9.564, 13.755], [9.246, 4.358, 18.057], [9.103, 0.364, 15.202], [7.755, 7.105, 19.33], [0.663, 2.768, 22.995], [2.412, 6.715, 23.368], [4.167, 4.239, 21.603], [2.413, 1.468, 23.368], [0.661, 1.52, 21.412], [5.02, 10.018, 11.421], [7.532, 1.753, 19.306], [7.659, 8.015, 23.002], [6.55, 6.905, 14.086], [2.511, 4.317, 17.986], [2.412, 10.602, 21.896], [5.859, 9.672, 17.867], [4.116, 7.146, 19.332], [6.694, 4.56, 12.641], [9.527, 2.73, 19.221], [2.438, 5.633, 19.676], [3.756, 6.863, 13.511], [4.17, 1.52, 21.414], [2.412, 9.158, 23.424], [4.196, 1.762, 19.319], [2.588, 4.499, 15.938], [7.66, 1.521, 21.415], [0.665, 4.24, 21.601], [5.91, 9.162, 23.43], [2.416, 5.354, 21.89], [9.413, 6.717, 23.37], [5.915, 3.915, 23.416], [8.07, 8.559, 15.097], [1.521, 2.468, 17.462], [7.509, 3.177, 17.672], [3.302, 1.892, 15.89], [1.641, 8.45, 13.998], [5.663, 7.764, 12.072], [7.869, 3.1, 14.371], [0.597, 5.231, 17.754], [1.054, 7.888, 17.472], [5.989, 4.935, 15.978], [5.984, 8.183, 19.276], [7.694, 5.744, 17.876], [8.965, 10.697, 19.779], [4.596, 6.883, 15.707], [1.967, 1.989, 13.807], [2.444, 10.87, 19.586], [0.595, 10.476, 13.982], [8.345, 2.846, 12.46], [6.215, 1.304, 15.24], [7.404, 5.19, 14.605], [0.487, 5.011, 15.174]]}, "notes_on_the_results": {"known_limit": "Where our DFT code holds a lanthanide's 4f shell in the core, it uses pslibrary's PAW files with an added f projector. That projector was set by agreement with VASP, so a repeat in VASP isn't wholly independent. "}, "run_times": ["melt and quench of 2 cells with the learned potential PET-MAD, 64 runs (165 atoms): 2,134 to 5,197 s each on 4 vCPUs (AMD EPYC, Intel Xeon).", "r²SCAN relaxation in our DFT code, 128 runs (165 atoms): 143 to 984 s each on 16 vCPUs (AMD EPYC, Intel Xeon).", "HSE06 single point in our DFT code, 4 runs (165 atoms): 661 to 1,002 s each on 16 vCPUs (AMD EPYC, Intel Xeon)."]}